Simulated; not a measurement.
{"formula": "Ba2Fe6O11", "space_group": "Pnnm", "property": "orbital make-up of the electronic states", "method": {"name": "r²SCAN+U (U = 2.5 eV on Fe), with Löwdin's projections of the states", "program": "our DFT code", "known_error": "In our tests on eleven compounds of Cr to Ni, VASP's U, which acts on other orbitals than our DFT code's, gave the d states 1 to 9 points more of the valence edge, in one made the lowest empty state another band's, and moved the d states' centre up by up to 0.4 eV and the anion's p down by up to 0.6 in the five where those were compared, while another choice of orbitals often changes a share by 10 to 60% of itself."}, "notes": ["Our DFT code projects the states on free atoms' orbitals, made orthogonal by Löwdin's method, and our own script averages over energy, so counts and shares are approximate.", "A shell's centre is the mean energy of the middle 80% of its filled states, over all its element's atoms, and its marks are the means around their 10% and 90% points. Its count includes its share of the bonds, so a formally empty shell has one too.", "What a shell has below the lowest energy that is counted, as in the 2s bands of N, O and F, is left out, so its count can be short.", "Energies are from the valence-band top, and states are counted down to −12 eV, or −17 for Ba 5p. A shell may have gaps between its marks, so its centre is a mean and needn't be a level. Weight in a distant band can pull a mark far out, and the centre too.", "The U lowers the filled states of the shell that it acts on and raises the empty ones, so these figures depend on its size.", "The shares of the highest filled and the lowest empty state are means over any states that are degenerate with them. Those within 0.3 eV can differ, since a flatter band nearby can outweigh that state.", "The rest of the states lies in shells that aren't named, such as most elements' outer s, or in no orbital, as between the atoms. Most metals' empty p shells aren't projected on, so their neighbours' counts and shares take in part of that weight.", "The empty d shell of Ba is projected on for the shares, and not for the counts.", "The d shell of Ba is wide enough to take in part of the neighbours' states, so its weight in the filled states can be too high.", "These states are calculated without spin–orbit coupling, which would split Ba 5p.", "The remaining notes are on the crystal's structure and ground state.", "In our tests on oxides, the gap in r²SCAN with a U missed measured ones by 0.5 eV on average, and was about as often too wide as too narrow.", "r²SCAN+U can choose the wrong magnetic order, or give one to a crystal that really has none."], "caution": "The crystal's structure or ground state is in some doubt; see the notes after the results.", "structure": {"cell": {"a": 5.193, "b": 23.08, "c": 8.928}, "sites": [["Ba", "4g", 0.0318, 0.1541, 0], ["Ba", "4g", 0.3891, 0.6402, 0], ["Fe", "2a", 0, 0, 0], ["Fe", "2c", 0, 0.5, 0], ["Fe", "4e", 0, 0, 0.3317], ["Fe", "8h", 0.0082, 0.4265, 0.3222], ["Fe", "8h", 0.1145, 0.2858, 0.2062], ["O", "4g", 0.0621, 0.2962, 0], ["O", "4g", 0.3232, 0.0546, 0], ["O", "4g", 0.33, 0.455, 0], ["O", "8h", 0.0115, 0.6537, 0.3202], ["O", "8h", 0.0291, 0.7856, 0.2621], ["O", "8h", 0.1457, 0.9496, 0.1632], ["O", "8h", 0.1797, 0.5487, 0.1579]], "relaxed_in": "r²SCAN+U (U = 2.5 eV on Fe)", "starting_structure": "a calculated one from the Materials Project"}, "values": {"filled_shells": {"Ba 5p": {"electrons_per_atom": 5.9, "centre_eV": -11.4, "lower_mark_eV": -11.5, "upper_mark_eV": -10.7}, "Fe 3d": {"electrons_per_atom": 5.7, "centre_eV": -5.45, "lower_mark_eV": -6.9, "upper_mark_eV": -1.7}, "O 2p": {"electrons_per_atom": 5.2, "centre_eV": -2.86, "lower_mark_eV": -5.8, "upper_mark_eV": -1.0}}, "shares_within_0.3_eV_of_the_valence_band_top_percent": {"O 2p": 75, "Fe 3d": 20, "Ba 5d": 1, "the rest": 3}, "shares_within_0.3_eV_of_the_conduction_band_bottom_percent": {"Fe 3d": 91, "O 2p": 6, "Ba 5d": 1, "the rest": 2}, "shares_of_the_highest_filled_state_percent": {"O 2p": 76, "Fe 3d": 20, "Ba 5d": 1, "the rest": 3}, "shares_of_the_lowest_empty_state_percent": {"Fe 3d": 92, "O 2p": 6, "the rest": 1}}, "ground_state": {"method": "r²SCAN+U", "program": "our DFT code", "energy_above_hull_meV_per_atom": 10, "magnetic_order": "antiferromagnetic"}, "notes_on_the_results": {"notes": ["The highest energy at which Ba 5p holds most of the states is −11.17 eV, and the next band begins 3.75 eV above that.", "The remaining notes are on the crystal's structure and ground state.", "A non-collinear magnetic order, of which none was calculated, is likely to be lower.", "In its magnetic order, a distortion shifts atoms by up to 0.03 Å, which is averaged out in the structure that is given."]}, "run_times": {"this_property": ["Our DFT code, r²SCAN+U single point with density of states, 2 runs (76 atoms, 45 k-points, 231-point k-mesh for the density of states, spin-polarised): 52 to 61 min each on 16 vCPUs (AMD EPYC).", "Of these, the runs added for the analysis of the shells (methods run: r²SCAN+U) used 14 vCPU-hours.", "Of these, the runs added for the analysis of the band edges (methods run: r²SCAN+U) used 16 vCPU-hours.", "A calculation may also rest on runs that weren't added for it."]}}